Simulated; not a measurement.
{"formula": "YScO3", "space_group": "Pnma", "property": "point defect", "of": {"defect": "Y on Sc's site"}, "method": {"name": "DD-RSH-CAM supercell at one k-point, with the atoms held where r²SCAN left them after a search in PBEsol, and corrected for its size", "program": "VASP 6.6.1, with our DFT code for the band gap and the permittivities, and pydefect 0.10.1 for the correction", "known_error": "This sort of defect wasn't checked systematically, but donors' levels deeper than 0.1 eV were 0.4 eV from measured ones on average, and anion vacancies' 0.2 eV."}, "notes": ["Charges from +2 to −2 were calculated, in a supercell of 80 atoms whose images lie 10.8 Å apart. There, at one mean-value k-point, away from Γ, VASP relaxed 16 defect structures with PBEsol, and then, with r²SCAN, the best at each charge that the defect held. A relaxation stops, often at its first step in the second functional, once it is predicted to gain under 4 meV more in the first or 8 meV in the second, and that gain is counted. One that runs out of steps may have up to 50 meV left. The size correction (after Kumagai and Oba) uses a static permittivity of 21 to 34 by axis.", "VASP then ran DD-RSH-CAM on four of the defect's structures and on the perfect cell, with the atoms held. Those are the states that were stable in r²SCAN or might become so, and the hybrid hasn't tested any other charge. The valence-band top is the perfect cell's highest level, moved by r²SCAN's step from its k-point to the true top, and the gap of 7.7 eV is DD-RSH-CAM's by our DFT code. DD-RSH-CAM's share of exact exchange falls from 100% at short range to 23% at long range, which is the inverse of the crystal's electronic permittivity, and is half way between at 0.3 Å.", "In our tests on nine oxides of Zn, Cd or main-group metals, DD-RSH-CAM's gap was always wider than the measured one, by 0.7 eV on average. So this gap may be too wide, and levels may lie nearer one edge or both than is given.", "The remaining notes are on the crystal's structure and ground state.", "The gap in r²SCAN is typically 20 to 30% too narrow, by our tests."], "caution": "Some of these results are doubtful; see the notes after them.", "values": {"host_band_gap_eV": 7.74, "stable_charges": null, "transition_levels": [{"charges": "+2/+1", "above_valence_band_eV": null, "below_conduction_band_eV": null}, {"charges": "+1/0", "above_valence_band_eV": null, "below_conduction_band_eV": null}, {"charges": "0/-2", "above_valence_band_eV": null, "below_conduction_band_eV": null}]}, "structure": {"cell": {"a": 5.712, "b": 7.911, "c": 5.421}, "sites": [["Y", "4c", 0.0631, 0.25, 0.4803], ["Sc", "4a", 0, 0, 0], ["O", "4c", 0.4433, 0.25, 0.6292], ["O", "8d", 0.1939, 0.5677, 0.691]], "relaxed_in": "r²SCAN", "starting_structure": "a calculated one from the Materials Project"}, "ground_state": {"method": "r²SCAN", "program": "our DFT code", "energy_above_hull_meV_per_atom": 15, "magnetic_order": "none"}, "notes_on_the_results": {"notes": ["The study in r²SCAN has these doubts. At a charge of −2, but for the move of the conduction-band bottom to HSE06's, electrons are bound hardly more deeply than in the perfect crystal, if at all, and may lie on the host. So that charge isn't counted. A hole traps itself beside it by 0.57 eV, and in the perfect crystal by 0.47 eV, so the defect hardly binds it, and the energy and levels at a charge of +1 aren't counted. Whether a charge more negative than 0 is stable isn't known, since that turns on an energy that this method can't give. The hybrid ran only on its structures, so a level beside a charge of +1 and −2 isn't settled here either.", "As the Fermi level rises through the gap, the defect's charge seems to go from +2 to +1, then 0, then −2. (+2/+1) isn't settled, and came out 0.84 eV above the valence-band top and 6.89 eV below the conduction-band bottom. (+1/0) isn't settled, and came out 1.19 eV above the valence-band top and 6.55 eV below the conduction-band bottom. (0/−2) isn't settled: at a charge of −1, its hole might trap itself in so polar a crystal, and no distortion that would trap it was calculated. Whatever that state's energy, the charges 0 and −2 cross 6.83 eV above the valence-band top and 0.90 eV below the conduction-band bottom. The charge of 0 may not be stable at all, since the state at a charge of −1 may lie lower.", "Counting from the valence-band top, the study from r²SCAN's energies, in HSE06's gap of 6.3 eV, has (+1/0) at 0.57 eV; (0/−2) unsettled at 5.76 eV. That puts (+1/0) 5.76 eV below HSE06's conduction-band bottom. That study's energy at a charge of +1 isn't plain r²SCAN's, whose self-interaction tends to spread a carrier. The trapped hole's energy is taken from its orbital, as calculated in the same structure without that carrier. Not all of that study's levels are settled.", "At a charge of 0, it has 6 O at 2.18 to 2.23 Å, where Sc had 6 O at 2.08 to 2.12 Å. At a charge of +1, with one unpaired electron and 86% of the atoms' spin on two O, it has 6 O at 2.17 to 2.26 Å, where Sc had 6 O at 2.08 to 2.12 Å. At a charge of −2, it has 6 O at 2.17 to 2.24 Å, where Sc had 6 O at 2.08 to 2.12 Å, and one O atom has moved 0.8 Å towards the defect's site. At a charge of +2, it has 6 O at 2.10 to 2.26 Å, where Sc had 6 O at 2.08 to 2.12 Å, and 2 O atoms have moved 0.8 to 0.9 Å off their sites.", "At a charge of +2, DD-RSH-CAM leaves a force of 1.3 eV/Å, net of any in the perfect cell, on an atom, so that state might gain up to some tenths of an eV by relaxing. With self-interaction taken out, the study in r²SCAN traps a hole 0.57 eV from the valence-band top, at a charge of +1. Methods can differ by half an eV or more on such a carrier, even on one structure.", "An electron that might trap itself beside it wasn't sought. This Y has its usual valence at a charge of 0, so at −2 the last electrons may be trapped on the host's atoms beside it. This Y has no valence electron left to give once the defect's charge is 0, so at +2 the further holes are on the host's atoms, some of which may have formed a new bond. Only the nearest neighbours are listed, so longer bonds may be left out."]}, "run_times": {"this_property": ["Our DFT code, r²SCAN DFPT permittivity and Born charges with their ground state (20 atoms, 36 k-points, further k-points of its own for the field's response): 10 s on 16 vCPUs (AMD EPYC).", "Our DFT code, RPA@r²SCAN dielectric matrix at one q-point with its ground state (20 atoms, 2 k-points, 1,022 empty bands, 150 eV screening cutoff): 17 s on 16 vCPUs (AMD EPYC).", "Our DFT code, DD-RSH-CAM single point (20 atoms, 24 k-points): 42 s on 16 vCPUs (AMD EPYC).", "Our DFT code, DD-RSH-CAM's screened stand-in single point with band energies (20 atoms, 24 k-points, bands at 1 k-point): 53 s on 16 vCPUs (AMD EPYC).", "Our DFT code, r²SCAN single point (20 atoms, 36 k-points): 6 s on 4 vCPUs (AMD EPYC).", "Our DFT code, HSE06 single point with band energies (20 atoms, 24 k-points, bands at 1 k-point): 37 s on 16 vCPUs (AMD EPYC).", "Our DFT code, r²SCAN single point with band energies (20 atoms, 90 k-points, bands at 4 k-points): 14 s on 4 vCPUs (AMD EPYC).", "Our DFT code, r²SCAN DFPT Γ-point phonons, permittivity and Born charges with their ground state (20 atoms, 36 k-points, further k-points of its own for the field's response): 38 s on 16 vCPUs (AMD EPYC).", "pydefect, finite-size charge corrections, 24 runs: 2 to 4 s each on 4 vCPUs (AMD EPYC), summing to 58 s.", "Its runs, timed or not, include those on the perfect crystal, and the semilocal search for the defect's structures."]}}